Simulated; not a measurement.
{"formula": "CuMgP2O7", "space_group": "P2_1/c", "property": "effective masses", "method": {"name": "r²SCAN without spin–orbit coupling or phonons, as the bare bands' conductivity masses, averaged over each edge's carriers at 300 K", "program": "The DFT code and BoltzTraP2 26.3.1"}, "notes": ["A carrier's mass is the harmonic mean over directions.", "The distance to the next band is the least at one k-point, among the states within 0.1 eV of the edge.", "The moments are held in their order, which a real crystal may have lost at 300 K. Another order, even of nearly the same energy, can halve or double a heavy mass.", "Values are capped at 50 mₑ. A heavier mass is only rough, and the interpolation's noise can make it far too light.", "Coordinates of k are in the reciprocal axes of the conventional cell.", "The remaining notes are on the crystal's structure and ground state.", "r²SCAN can choose the wrong magnetic order, or give one to a crystal that really has none."], "caution": "Some of these results are doubtful; see the notes after them.", "values": {"electron_mass_mₑ": 36, "electron_masses_by_direction_mₑ": {"along b": 16, "at 8° from a": "over 50", "at 8° from the normal to the ab plane": "over 50"}, "electron_density_of_states_mass_mₑ": 23, "effective_density_of_conduction_states_at_300_K_per_cm3": 2.8e+21, "conduction_bottom_at": "zone-boundary point k = (0, 0.5, 0)", "distance_to_the_next_conduction_band_of_its_spin_eV": 0.0, "hole_mass_mₑ": 33, "hole_masses_by_direction_mₑ": {"at 14° from [10−1]": 24, "at 3° from [101]": 41, "along b": 42}, "hole_density_of_states_mass_mₑ": 15, "effective_density_of_valence_states_at_300_K_per_cm3": 1.4e+21, "valence_top_at": "zone-boundary point k = (0.5, 0, 0)", "distance_to_the_next_valence_band_of_its_spin_eV": 0.0}, "structure": {"cell": {"a": 6.887, "b": 8.222, "c": 9.046, "beta": 112.4}, "sites": [["Cu", "4e", 0.2152, 0.0583, 0.342], ["Mg", "4e", 0.2632, 0.0684, 0.8913], ["P", "4e", 0.0445, 0.7246, 0.9731], ["P", "4e", 0.4469, 0.7297, 0.2621], ["O", "4e", -0.0027, 0.5885, 0.8483], ["O", "4e", 0.0758, 0.6123, 0.4105], ["O", "4e", 0.1211, 0.2337, 0.4519], ["O", "4e", 0.2552, 0.6626, 0.1096], ["O", "4e", 0.3721, 0.2404, 0.2974], ["O", "4e", 0.3949, 0.6079, 0.8131], ["O", "4e", 0.4849, 0.5969, 0.3859]], "relaxed_in": "r²SCAN", "starting_structure": "a calculated one from the Alexandria database"}, "ground_state": {"method": "r²SCAN", "program": "dft", "energy_above_hull_meV_per_atom": 0, "magnetic_order": "antiferromagnetic"}, "notes_on_the_results": {"notes": ["Electrons, whose edge lies at the zone-boundary point k = (0, 0.5, 0): 15.7 mₑ along b, 56 at 8° from a and 390 at 8° from the normal to the ab plane, with a harmonic mean of 35.7. Their density-of-states mass, with all bands and valleys, is 23.0 mₑ. Two bands of one spin meet at the edge, to within 5 meV.", "The gap of these bands, 1.81 eV, is well under HSE06's, 4.30, but HSE06 can overstate the gaps of such compounds, so either may be the nearer.", "The remaining notes are on the crystal's structure and ground state.", "Without a U, the gap in r²SCAN of a compound with moments on an open d shell can be several times too narrow."], "on_the_method": {"known_error": "We have no test on magnets or on bands as narrow as its electrons' and holes', whose masses depend strongly on the functional, and whose real carriers often hop as small polarons."}}, "run_times": {"this_property": ["r²SCAN single point with band energies, 6 runs (44 atoms, 90 k-points, spin-polarised): from 85 s (bands at 42 k-points) to 5.1 min (bands at 160 k-points) on 16 vCPUs, summing to 19 min.", "BoltzTraP2, band interpolation and Boltzmann transport (44 atoms, 18 bands, 57 irreducible k-points): 5 s on 4 vCPUs (Intel Xeon).", "Together these used 5.2 vCPU-hours."]}}